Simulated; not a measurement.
{"formula": "Hf2ZrPt4Sb4", "space_group": "I-42m", "property": "point defect", "of": {"defect": "Sb vacancy", "site": ["Sb", "4e", 0, 0, 0.2662]}, "method": {"name": "r²SCAN supercell at one k-point, searched from several starting structures in PBEsol, corrected for its size, and set against HSE06's band edges", "program": "VASP 6.6.1, with our DFT code for the band edges and the permittivity, and pydefect 0.10.1 for the correction"}, "notes": ["The remaining notes are on the crystal's structure and ground state.", "The gap in r²SCAN is typically 20 to 30% too narrow, by our tests.", "With spin–orbit coupling a gap in r²SCAN is usually too narrow, so it needn't be nearer the real one than the gap without."], "caution": "Some of these results are doubtful; see the notes after them.", "structure": {"cell": {"a": 6.371, "c": 12.482}, "sites": [["Hf", "4d", 0, 0.5, 0.25], ["Zr", "2a", 0, 0, 0], ["Pt", "8i", 0.2358, 0.2358, 0.1321], ["Sb", "4c", 0, 0.5, 0], ["Sb", "4e", 0, 0, 0.2662]], "relaxed_in": "r²SCAN", "starting_structure": "a calculated one from the Open Quantum Materials Database"}, "values": {"host_band_gap_eV": 1.47, "stable_charges": [1, 0, -1, -2, -3], "transition_levels": [{"charges": "+1/0", "above_valence_band_eV": null, "below_conduction_band_eV": null}, {"charges": "0/-1", "above_valence_band_eV": 0.59, "below_conduction_band_eV": 0.87}, {"charges": "-1/-2", "above_valence_band_eV": 1.17, "below_conduction_band_eV": 0.3}, {"charges": "-2/-3", "above_valence_band_eV": 1.33, "below_conduction_band_eV": 0.14}], "formation_energy_with_fermi_level_at_valence_band_top_eV": {"+3": 3.95, "+2": 3.56, "+1": null, "0": 3.73, "-1": 4.33, "-2": 5.5, "-3": 6.83}, "formation_energy_with_fermi_level_in_mid_gap_eV": 3.6, "growth_for_these_energies": {"favours_the_defect": "most", "chemical_potentials_from_elements_at_0_K_eV": {"Sb": -0.54}, "in_equilibrium_with": ["solid Hf₃Pt₄Sb₄ from OQMD", "solid HfPt from the Materials Project", "solid Hf₇Pt₁₀ (structure by analogy)"]}, "opposite_growth": {"chemical_potentials_from_elements_at_0_K_eV": {"Sb": -0.09}, "in_equilibrium_with": ["solid Zr₃Pt₄Sb₄ from OQMD", "solid PtSb₂ from the Materials Project", "solid ZrSb₂ from the Materials Project"], "adds_to_formation_energy_eV": 0.45}, "unpaired_electrons": {"+1": 0, "0": 1, "-1": 0, "-2": 1, "-3": null}, "capture_of_a_carrier": {"charge_before": 0, "captures": "electron", "zero_phonon_line_eV": 0.87, "relaxation_energy_eV": 0.1, "mean_phonon_energy_meV": 18, "huang_rhys_factor": 5.6, "classical_barrier_to_nonradiative_capture_eV": 1.48, "emission_peak_if_radiative_eV": 0.77, "emission_width_at_300_K_eV": 0.17}}, "ground_state": {"method": "r²SCAN", "program": "our DFT code", "energy_above_hull_meV_per_atom": 0, "magnetic_order": "none"}, "notes_on_the_results": {"notes": ["Charges from +3 to −3 were calculated, in a supercell of 55 atoms whose images lie 11.8 Å apart. There, at one mean-value k-point, away from Γ, VASP relaxed 20 defect structures with PBEsol, and then, with r²SCAN, the best at each charge that the defect held. A relaxation stops, often at its first step in the second functional, once it is predicted to gain under 4 meV more in the first or 8 meV in the second, and that gain is counted. One that runs out of steps may have up to 50 meV left. The size correction (after Kumagai and Oba) uses a static permittivity of 17.8 to 18.4 by axis. Of two sites it is on the one that is lowest at a charge of +1, by 0.05 eV in PBEsol. Its other charges were started only there, and on another site its levels may differ.", "Aligned by the mean electrostatic potential, HSE06's valence-band top lies 0.17 eV below r²SCAN's, and its conduction-band bottom 0.03 eV above r²SCAN's, whose gap is 1.27 eV with the supercell's settings. These values leave out spin–orbit coupling, which narrows the ground state's gap by 0.15 eV. Unless it is said below, a deep level stays put while those edges move, so its depth changes by that edge's shift.", "At a charge of +1, its 4 nearest Pt (at first 2.70 Å away) move by up to 0.3 Å outwards, and its 4 nearest Hf (at first 3.19 Å away) move by under 0.05 Å on average. At a charge of 0, with one unpaired electron and 46% of the atoms' spin on one Zr and four Hf, its 4 nearest Pt (at first 2.70 Å away) move about 0.05 Å outwards, and its 4 nearest Hf (at first 3.19 Å away) move by under 0.05 Å on average. At a charge of −1, its 4 nearest Pt (at first 2.70 Å away) move by under 0.05 Å on average, and its 4 nearest Hf (at first 3.19 Å away) move by under 0.05 Å on average. At a charge of −2, with one unpaired electron and 57% of the atoms' spin on one Pt, three Hf and two Zr, its 4 nearest Pt (at first 2.70 Å away) move about 0.05 Å outwards, and its 4 nearest Hf (at first 3.19 Å away) move about 0.1 Å inwards. At a charge of −3, with two unpaired electrons and 72% of the atoms' spin on two Pt, two Zr and four Hf, its 4 nearest Pt (at first 2.70 Å away) move about 0.05 Å outwards, and its 4 nearest Hf (at first 3.19 Å away) move about 0.1 Å inwards.", "At a charge of 0 the defect can capture an electron from the conduction-band bottom, which frees 0.87 eV. The atoms then move, by 1.8 amu^½ Å in mass-weighted distance, and give 0.10 eV to phonons, so the emission peaks at 0.77 eV. By the forces that set off that motion, the phonons' mean energy is 18 meV, and so the Huang–Rhys factor is 5.6. That makes the band 0.10 eV wide at half its height in the cold, and 0.17 eV at 300 K. The two states' parabolas cross 1.5 eV up, which is the classical barrier to capture without light. Any error in HSE06's gap passes into these energies. Stiff modes rule the phonons' mean energy, so the Huang–Rhys factor is a lower bound. In our tests in GaN, this method's emission peaks were 0.15 to 0.9 eV too low.", "The spin isn't settled, since with no unpaired electrons the charge of −3 lies only about 0.02 eV higher than with two. This method has missed carriers that trap themselves on low-spin Co in its oxides, so it may miss one on Pt here, and a level near a band edge may in truth be deeper. That near the conduction-band bottom, and at so high a charge, (−1/−2) and (−2/−3) may not lie in the gap at all, given the error of the correction for the cell's size.", "These numbers aren't settled, and are only for information. With the Fermi level at the valence-band top, the formation energy came out at 3.34 eV at a charge of +1. Counted from the valence-band top, the runs put the level (+1/0) at 0.39 eV.", "The energy at a charge of +1 and the levels beside it aren't settled, since they turn on whether one of its orbitals shifts with a band edge from r²SCAN to HSE06. At a charge of +3 and +2, where it isn't stable, the last carriers may be the band's own, which only so small a cell holds near the defect. The size correction reaches 1.6 eV, so the energy at a charge of −3 is less sure. The charge −2 is stable by only 0.08 eV, which is within this method's error, so it may not be stable at all. Each charge's spin was chosen at a k-point that splits degenerate levels, and in PBEsol unless another came close there, so a higher one may be the true one."], "on_the_method": {"known_error": "This sort of defect wasn't checked systematically, but donors' levels deeper than 0.1 eV were 0.4 eV from measured ones on average, and anion vacancies' 0.6 eV; formation energies were 0.5 eV off for Schottky and Frenkel pairs, nearly all in halides, and a like calculation of neutral oxygen vacancies was 0.8 eV off."}}, "run_times": {"this_property": ["Our DFT code, r²SCAN single point (11 atoms, 36 k-points): 18 s on 4 vCPUs (Intel Xeon).", "Our DFT code, HSE06 single point with band energies (11 atoms, 75 k-points, bands at 5 k-points): 4.5 min on 16 vCPUs (Intel Xeon).", "Our DFT code, r²SCAN single point with band energies (11 atoms, 75 k-points, bands at 4 k-points): 11 s on 4 vCPUs (Intel Xeon).", "Our DFT code, r²SCAN DFPT Γ-point phonons, permittivity and Born charges with their ground state (11 atoms, 75 k-points, further k-points of its own for the field's response): 86 s on 16 vCPUs (AMD EPYC).", "pydefect, finite-size charge corrections, 28 runs: 1 to 4 s each on 4 vCPUs, summing to 55 s.", "Its runs, timed or not, include those on the perfect crystal, and any on an element, but not those behind its hull of competing phases."]}}